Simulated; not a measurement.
{"formula": "Si2O3(OH)2", "space_group": "C2", "property": "band gap", "method": {"name": "HSE06, without phonons or spin–orbit coupling, but for the values that name the coupling", "program": "dft"}, "notes": ["Coordinates of k are in the reciprocal axes of the conventional cell."], "structure": {"cell": {"a": 15.924, "b": 4.911, "c": 6.016, "beta": 111.9}, "sites": [["H", "4c", 0.1573, 0, 0.4476], ["H", "4c", 0.2264, 0.2832, 0.314], ["Si", "4c", 0.0939, 0.3174, 0.9904], ["Si", "4c", 0.0941, 0.7924, 0.6921], ["O", "2a", 0, 0.4297, 0], ["O", "2b", 0, 0.6754, 0.5], ["O", "4c", 0.0694, 0.0593, 0.8115], ["O", "4c", 0.1398, 0.5582, 0.8899], ["O", "4c", 0.1616, 0.2291, 0.2561], ["O", "4c", 0.1677, 0.8584, 0.5727]], "relaxed_in": "r²SCAN+rVV10", "starting_structure": "a calculated one from the Alexandria database"}, "values": {"band_gap_eV": 7.58, "gap_type": "indirect", "valence_top_at": "zone-boundary point k = (0.5, 0.5, 0)", "conduction_bottom_at": "Γ", "least_direct_gap_eV": 7.69, "least_direct_gap_at": "Γ", "band_gap_with_spin_orbit_eV": 7.58}, "ground_state": {"method": "r²SCAN+rVV10", "program": "dft", "energy_above_hull_meV_per_atom": 33, "band_gap_eV": 6.25, "magnetic_order": "none"}, "notes_on_the_results": {"notes": ["Spin–orbit coupling doesn't change the gap in r²SCAN on this structure, and so is taken not to change HSE06's."], "on_the_method": {"known_error": "In our tests on 19 crystals other than halides to which it gave over 6 eV, HSE06 missed the measured gap, mostly an edge of absorption, by 0.65 eV on average, and was usually too narrow."}}, "run_times": {"this_property": ["HSE06 single point with band energies (18 atoms, 36 k-points, bands at 3 k-points): 12 s on 16 vCPUs (AMD EPYC).", "r²SCAN single point (18 atoms, 48 k-points): 12 s on 4 vCPUs (Intel Xeon).", "r²SCAN single point (18 atoms, 200 k-points): 9 s on 16 vCPUs (Intel Xeon).", "r²SCAN single point with band energies (18 atoms, 48 k-points, bands at 105 k-points): 13 s on 16 vCPUs (Intel Xeon).", "r²SCAN single point with band energies (18 atoms, 48 k-points, bands at 28 k-points): 21 s on 4 vCPUs (Intel Xeon).", "r²SCAN+SOC single point with band energies (18 atoms, 48 k-points, with a search for the band edges over many further k-points): 47 s on 16 vCPUs (Intel Xeon).", "Together these used 24 vCPU-minutes.", "Of these, the runs added for a study of the band edges with spin–orbit coupling (methods run: r²SCAN, r²SCAN+SOC) used 21 vCPU-minutes.", "A calculation may also rest on runs that weren't added for it."]}}